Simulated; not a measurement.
{"formula": "La2CuAu3Zn4", "space_group": "P-4m2", "property": "orbital make-up of the electronic states", "method": {"name": "r²SCAN, with Löwdin's projections of the states", "program": "our DFT code", "known_error": "In our tests on 61 crystals, our DFT code and VASP agreed within 0.05 eV on a centre and 1 point on a share nine times in ten, but another choice of orbitals often changes a share by 10 to 60% of itself, and typically moves a centre by 0.1 eV, or by 0.3 for an early metal's d and 0.7 for a metal's p."}, "notes": ["Our DFT code projects the states on free atoms' orbitals, made orthogonal by Löwdin's method, and our own script averages over energy, so counts and shares are approximate.", "A shell's centre is the mean energy of the middle 80% of its filled states, over all its element's atoms, and its marks are the means around their 10% and 90% points. Its count includes its share of the bonds, so a formally empty shell has one too.", "In our tests against measurement (in arXiv:1505.05245 and arXiv:2007.11150), r²SCAN put the d states of Zn and Cd 1.6 to 3.2 eV too high.", "Energies are from the Fermi level, and states are counted down to −12 eV, or −17 for La 5d and Zn 3d. A shell may have gaps between its marks, so its centre is a mean and needn't be a level. Weight in a distant band can pull a mark far out, and the centre too.", "Densities of states are of both spins, and are converged to about 5%, except beside narrow peaks and in dips. Those at the Fermi level are averaged over about 0.1 eV, so beside a steep edge they take in its tail.", "The d shell of La is wide enough to take in part of the neighbours' states, so its weight in the filled states and at the Fermi level can be too high.", "The f shell of La is empty in the free atom, so its count is mixed in from other states, and its weight in the filled states and at the Fermi level depends much on the projection.", "These states are calculated without spin–orbit coupling, which would split Au 5d."], "caution": "Some of these results are doubtful; see the notes after them.", "structure": {"cell": {"a": 4.398, "c": 10.41}, "sites": [["La", "2g", 0, 0.5, 0.2435], ["Cu", "1a", 0, 0, 0], ["Au", "1b", 0.5, 0.5, 0], ["Au", "2g", 0, 0.5, 0.6358], ["Zn", "1c", 0.5, 0.5, 0.5], ["Zn", "1d", 0, 0, 0.5], ["Zn", "2g", 0, 0.5, 0.8809]], "relaxed_in": "r²SCAN", "starting_structure": "a calculated one from the Alexandria database"}, "values": {"filled_shells": {"La 5d": {"electrons_per_atom": 2.4, "centre_eV": -2.41, "lower_mark_eV": -6.4, "upper_mark_eV": -0.2}, "La 4f": {"electrons_per_atom": 0.2, "centre_eV": -1.78, "lower_mark_eV": -5.5, "upper_mark_eV": -0.1}, "Cu 3d": {"electrons_per_atom": 9.8, "centre_eV": -2.93, "lower_mark_eV": -3.5, "upper_mark_eV": -2.4}, "Au 5d": {"electrons_per_atom": 9.7, "centre_eV": -5.05, "lower_mark_eV": -6.7, "upper_mark_eV": -4.1}, "Zn 3d": {"electrons_per_atom": 10.0, "centre_eV": -7.47, "lower_mark_eV": -7.7, "upper_mark_eV": -6.6}}, "states_at_the_fermi_level_per_eV_per_atom": 0.74, "mean_states_per_eV_per_atom_in_ranges_from_the_fermi_level": {"−1.5 to 0 eV": 0.42, "−0.3 to 0 eV": 0.59, "0 to 0.3 eV": 0.77, "0 to 1.5 eV": 0.56}, "shares_at_the_fermi_level_percent": {"La 5d": 42, "La 4f": 4, "Au 5d": 3, "Cu 3d": 1, "Zn 3d": 1, "the rest": 49}, "states_at_the_fermi_level_per_eV_per_atom_of_its_element": {"La 5d": 1.54, "La 4f": 0.17, "Cu 3d": 0.1, "Au 5d": 0.074, "Zn 3d": 0.01}}, "ground_state": {"method": "r²SCAN", "program": "our DFT code", "energy_above_hull_meV_per_atom": 44, "magnetic_order": "none"}, "notes_on_the_results": {"notes": ["Within 1.5 eV of the Fermi level the density of states, per eV and atom and averaged over about 0.1 eV, is highest (0.79) at +0.15 eV. Within 1.5 eV of the Fermi level it is lowest (0.22) at the lower end of that range.", "The rest of the states lies in shells that aren't named, such as most elements' outer s, or in no orbital, as between the atoms. At the Fermi level it is so large that the named shells are a poor description. Most metals' empty p shells aren't projected on, so their neighbours' counts and shares take in part of that weight."]}, "run_times": {"this_property": ["Our DFT code, r²SCAN single point with density of states (10 atoms, 256 k-points, 1,575-point k-mesh for the density of states): 41 s on 16 vCPUs (AMD EPYC)."]}}